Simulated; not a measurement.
{"material": "amorphous Ge₄₇S₃₂Se₂₁", "nominal_atomic_percent": {"Ge": 47.0, "S": 32.0, "Se": 21.0}, "how_its_cells_were_made": "A learned potential (a NEP) cooled 6 melts of about 100 atoms (starting temperature 1200 K) at 0.7 K/ps, under 0.3 GPa, and another, PET-MAD, annealed them. VASP, in r²SCAN+rVV10 without spin, then relaxed each glass's atoms and volume at 0 K. The melts were cooled under a load, which was chosen to bring six trial glasses near their measured densities. So fast a quench leaves more disorder than a real glass has, and the composition may really crystallise or unmix.", "cells": 6, "density": {"method": "The volume that VASP's r²SCAN+rVV10 gave after the learned potential's quench.", "known_error": "It was about 4% under the measured density in 32 chalcogenide glasses and films.", "g_per_cm3": 3.99}, "thermal_conductivity": {"method": "Calculated by the harmonic theory of Allen and Feldman, in r²SCAN+rVV10 without spin, by our plane-wave PAW DFT code. That relaxed each cell's atoms again at its volume, to 0.003 eV/Å, and found its force constants by perturbation theory, at 300 eV and Γ. They were interpolated to 4×4×4 wavevectors, with the long-ranged forces of the Born charges. A mode's diffusivity sums its couplings to the others by the heat flux, and we gave that sum's delta function a Gaussian's standard deviation of 0.5 to 0.52 meV, which is four spacings of the lower half of the modes. The modes have Bose–Einstein statistics, and the structure is frozen at every temperature. Anharmonicity, the long free paths of sound waves, any electrons' heat and a film's interfaces are left out.", "known_error": "It usually reads low, and it failed its check on changes. For about 35 chalcogenide glasses and films at room temperature, it gave a median of about 0.75 of the measured value, and 0.6 to 1.15 for eight in ten. Most bulk selenides read about 0.7, as did Ge₂Sb₂Te₅, the best-measured film, while one laboratory's films and two Te-rich glasses mostly read high. It followed the changes among bulk Ge–Ga–Se glasses, but among like tellurides it did worse than assuming none. Other temperatures are unchecked, and many such glasses soften or crystallise below 600 K.", "numerical_tests": "In tests on about ten chalcogenide cells, another k-point moved the value at 300 K by up to 4%, and the recommended 500 eV by about 1% at most. Leaving out the Born charges' forces lowered it by 2 to 6%. VASP's force constants, with our own sum, gave 7% more in one cell. Twice the atoms moved GeSe₂'s by −1 ± 3%.", "at_300_k_w_per_m_k": 0.213, "its_standard_error_over_the_cells": 0.004, "by_cell_at_300_k_w_per_m_k": {"1": 0.223, "2": 0.217, "3": 0.206, "4": 0.217, "5": 0.216, "6": 0.199}, "thermal_diffusivity_at_300_k_mm2_per_s": 0.141, "by_temperature_w_per_m_k": {"100 K": 0.181, "150 K": 0.198, "200 K": 0.206, "250 K": 0.211, "300 K": 0.213, "400 K": 0.216, "500 K": 0.217, "600 K": 0.218}}, "minimum_thermal_conductivity": {"method": "Cahill and Pohl's formula, for comparison, with the speeds of sound from Voigt's averages of VASP's r²SCAN+rVV10 elastic constants. For those a learned potential proposed how the ions follow a strain.", "known_error": "It reads high. For about 35 chalcogenides, the value at 300 K was a median 1.3 times the measured one, and 1.1 to 2.1 for eight in ten. Such cells' Young's moduli average about 14% under the measured ones, so the speeds are probably a little low.", "longitudinal_and_transverse_speeds_km_per_s": [2.97, 1.67], "at_300_k_w_per_m_k": 0.4, "at_high_temperature_w_per_m_k": 0.41}, "thermodynamics": {"method": "Our harmonic sums over the same r²SCAN+rVV10 modes of our DFT code, at constant volume.", "known_error": "They weren't checked against measurements. They leave out anharmonicity, expansion, the glass transition and the configurational entropy.", "heat_capacity_j_per_g_k": {"100 K": 0.251, "150 K": 0.314, "200 K": 0.348, "250 K": 0.367, "300 K": 0.379, "400 K": 0.391, "500 K": 0.397, "600 K": 0.401}, "vibrational_entropy_at_300_k_j_per_k_and_mole_of_atoms": 35.6, "zero_point_energy_mev_per_atom": 32.9}, "vibrations": {"method": "Our sums over the same harmonic r²SCAN+rVV10 modes and Allen–Feldman diffusivities of our DFT code, with the cells pooled. A participation ratio is 1 where all atoms share a mode's energy equally.", "known_error": "They weren't checked against measurements. In four cells of various glasses, VASP's wavenumbers agreed within about 5 cm⁻¹ (root mean square). So small a cell describes the lowest band poorly, and overstates a localised mode's participation ratio.", "columns": ["per cent of the modes", "their mean diffusivity in mm²/s", "per cent of the conductivity at 300 K", "their mean participation ratio at Γ", "per cent of the infrared intensity at Γ, by the Born charges of every cell"], "by_wavenumber_per_cm": {"0 to 50": [9.3, 0.424, 30.0, 0.42, 1.4], "50 to 100": [21.8, 0.226, 37.4, 0.44, 5.6], "100 to 150": [17.7, 0.124, 16.3, 0.38, 9.5], "150 to 200": [12.7, 0.072, 6.7, 0.26, 13.0], "200 to 250": [11.0, 0.044, 3.4, 0.16, 14.7], "250 to 300": [11.4, 0.048, 3.7, 0.14, 20.1], "300 to 350": [7.2, 0.032, 1.4, 0.08, 17.5], "350 to 400": [7.2, 0.026, 1.1, 0.07, 15.0], "400 to 450": [1.6, 0.007, 0.1, 0.04, 3.2]}}, "dielectric_response": {"method": "Perturbation theory in r²SCAN+rVV10 by our DFT code, on one shifted k-point, with the ions' part from the harmonic modes at Γ. One soft mode can dominate that part in a cell, so these are medians over every cell.", "known_error": "These weren't checked against measurements, and defect levels in a quenched cell's gap can inflate them. In 99 chalcogenide cells the electronic constant was a median 6% above that of a method in VASP, and the static one 9%. In cells 1, 4 and 5, the program warned that the k-points may be too few for this response.", "electronic_dielectric_constant": 9.24, "static_dielectric_constant": 17.3, "mean_born_charges_e": {"Ge": 2.14, "S": -2.0, "Se": -1.8}}, "run_times": ["r²SCAN+rVV10 relaxation, perturbation theory with a field and Allen–Feldman sums in our DFT code, 6 runs (100 atoms): 616 to 799 s each on 16 vCPUs (AMD EPYC)."]}